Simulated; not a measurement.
{"formula": "BaRh5As3", "space_group": "Cmcm", "property": "Bader charges", "method": {"name": "r²SCAN, with Bader's analysis of the density", "program": "our DFT code", "known_error": "In our tests on over 100 crystals, our DFT code's and VASP's mean charges of an element differed by 0.01 e in the median, and by about 0.3 e at most, in perchlorates, where our DFT code's match a calculation with all the electrons."}, "notes": ["Sites are numbered by element in the order of the structure's list, and are given only where an element's atoms differ by 0.05 e or more.", "A Bader charge is not an oxidation state: in a salt it's usually smaller, and in an alloy it also counts how the atoms share the space.", "Our own script averages the atoms' charges, and gives any maximum of the density on a bond between two like atoms of a non-metal or metalloid to those atoms.", "Electrons between the atoms, as in an electride, count as an atom's unless the density has a maximum there."], "structure": {"cell": {"a": 3.995, "b": 12.687, "c": 12.641}, "sites": [["Ba", "4c", 0, 0.1637, 0.25], ["Rh", "4a", 0, 0, 0], ["Rh", "8f", 0, 0.2004, 0.5683], ["Rh", "8f", 0, 0.4413, 0.1396], ["As", "4c", 0, 0.8947, 0.25], ["As", "8f", 0, 0.3838, 0.5407]], "relaxed_in": "r²SCAN", "starting_structure": "a calculated one from the Alexandria database"}, "values": {"mean_charges_e": {"Ba": 1.32, "Rh": -0.21, "As": -0.09}, "charges_of_unlike_sites_e": {"Rh1": -0.16, "Rh2": -0.21, "Rh3": -0.23, "As1": -0.21, "As2": -0.03}, "mean_basin_volumes_Å3": {"Ba": 24.7, "Rh": 17.1, "As": 16.7}}, "ground_state": {"method": "r²SCAN", "program": "our DFT code", "energy_above_hull_meV_per_atom": 14, "magnetic_order": "none"}, "run_times": {"this_property": ["Our DFT code, r²SCAN single point with Bader charges (18 atoms, 324 k-points): 42 s on 16 vCPUs (Intel Xeon)."]}}